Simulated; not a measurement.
{"material": "amorphous In₅₉Sn₄₁ oxide", "family": "amorphous oxide semiconductors", "design": {"base": "Sn", "second": "In", "second_percent": 59, "third": null, "third_percent": 0, "fourth": null, "fourth_percent": 0}, "nominal_atomic_percent": {"In": 21.81, "O": 63.03, "Sn": 15.16}, "method": "One cell of this glass, which learned potentials quenched from the melt and DFT then relaxed. One cell's values scatter about the glass's. Springs kept the hot anions from pairing. So fast a quench leaves more disorder than a real glass has, and the composition may really crystallise or unmix. VASP then calculated the cells in r²SCAN+rVV10 at one k-point, without spin. A cell counts as relaxed if no force is over 0.15 eV/Å. A learned potential proposes how the ions follow a strain or a field, and directions in which it slides are pinned. That can leave one cell's modulus a fifth too high. The moduli are Voigt's averages, an upper bound. Neighbours are counted within 1.32 times the cation's usual distance to its three nearest anions, and their means are over the cations. The mean bond length averages each kind of bond's median. The formation energy is from the elements' crystals and molecules, whose runs had their own cutoff and k-meshes, with no correction. The electrons' responses are plain r²SCAN's. ε∞ is from our DFT code, by perturbation theory on a 3×3×3 mesh, with the cells as VASP had relaxed them. The ions' part of κ is VASP's, with Born charges from a finite field at one k-point. The spectrum is VASP's, of independent electrons on a 3×3×3 mesh, with the empty bands raised by HSE06's shift. Tauc's line is fitted where α is 30,000 to 200,000 per cm, and no gap is given where it ends well below the cells' lowest transitions. The index is at 633 nm, from our DFT code's ε∞, with that spectrum's dispersion.", "check_against_measurements": {"summary": "Against measurements on dense films and bulk glasses of oxides and oxynitrides, this method's mean error, and its root-mean-square error in a change, were: density 1% low and 5% (45 cases); Young's modulus 18% low and 21% (29 cases); index 1% high and 3% (34 cases); dielectric constant κ 3% low and 37% (76 cases); Tauc gap 13% low and 23% (31 cases, and 1 with no value). Over amorphous materials of all sorts, they were 1% high and 2% for 50 bond lengths, and 1% high and 13% for 53 coordination numbers. No formation energy or thermal conductivity was compared. Those cases had ε∞ from VASP's finite field at one k-point, so the index and κ with our DFT code's ε∞ haven't been compared with measurements.", "properties": {"density": {"bar": "met", "least_change_taken_as_resolved": "12%"}, "Young's modulus": {"bar": "missed, with an error in a change of 21% (23% among films), against a bar of 11% and 64% for predicting no change", "least_change_taken_as_resolved": "26%"}, "refractive index": {"bar": "missed, with an error in a change of 4.1% among films, against a bar of 3.5% and 19% for predicting no change", "least_change_taken_as_resolved": "7%"}, "dielectric constant κ": {"bar": "missed, with an error in a change of 37% (45% among films), against a bar of 15% and 90% for predicting no change", "least_change_taken_as_resolved": "57%"}, "mean bond length": {"bar": "missed, with an error in a change of 2.7% among films, against a bar of 2% and 22% for predicting no change", "least_change_taken_as_resolved": "4%"}, "mean coordination number": {"bar": "missed, with an error in a change of 13% (15% among films), against a bar of 10% and 69% for predicting no change", "least_change_taken_as_resolved": "17%"}}}, "atoms_in_the_cell": {"In": 22, "O": 63, "Sn": 15}, "density_g_per_cm3": 6.757, "youngs_modulus_gpa": 120.231, "mean_coordination": 5.811, "mean_bond_length_angstrom": 2.128, "formation_energy_ev_per_atom": -1.785, "static_dielectric_constant": 16.167, "refractive_index": 2.153, "bulk_modulus_gpa": 128.697, "shear_modulus_gpa": 44.719, "electronic_dielectric_constant": 4.378, "hse06_gap_between_levels_at_gamma_ev": 2.357, "failures": [], "structure_from_the_learned_potential": {"cubic_cell_side_angstrom": 10.945, "positions_angstrom": {"In": [[3.606, 10.697, 10.304], [5.629, 10.926, 7.472], [5.605, 1.314, 4.55], [0.553, 1.098, 5.897], [10.727, 4.429, 6.01], [4.798, 8.774, 4.252], [0.648, 4.625, 9.22], [7.903, 10.078, 4.69], [2.886, 5.633, 3.035], [2.893, 6.032, 6.628], [8.332, 10.1, 9.092], [10.373, 7.51, 7.267], [2.424, 0.34, 2.807], [1.52, 8.282, 1.86], [7.762, 6.695, 5.25], [2.203, 3.067, 0.483], [9.825, 1.868, 3.525], [1.986, 8.023, 9.341], [3.177, 2.321, 7.796], [8.475, 1.964, 7.063], [7.234, 6.216, 1.271], [5.496, 7.597, 7.674]], "O": [[7.223, 3.671, 7.183], [8.431, 5.993, 10.296], [6.742, 9.207, 8.008], [10.188, 0.717, 7.546], [1.583, 10.208, 5.096], [3.618, 1.55, 3.988], [8.622, 10.094, 2.607], [6.495, 8.155, 1.902], [5.17, 9.771, 0.342], [9.82, 2.631, 5.55], [0.361, 6.674, 9.647], [0.041, 3.776, 0.116], [4.667, 1.123, 9.107], [3.679, 7.864, 5.936], [9.58, 5.711, 4.761], [5.857, 6.07, 6.143], [5.836, 3.459, 4.418], [6.009, 10.507, 3.361], [8.592, 6.408, 7.226], [1.682, 2.912, 6.24], [9.476, 8.524, 5.543], [2.553, 4.738, 10.22], [7.174, 5.78, 3.393], [7.308, 0.946, 8.612], [9.94, 0.332, 10.144], [0.994, 1.749, 3.789], [8.06, 3.219, 9.839], [0.524, 10.214, 2.53], [9.576, 3.94, 2.642], [9.867, 0.093, 4.758], [2.871, 8.108, 0.257], [9.665, 8.57, 8.905], [1.302, 8.48, 7.398], [9.345, 6.735, 1.642], [3.626, 6.795, 8.58], [1.68, 10.125, 9.845], [6.694, 8.454, 5.092], [2.67, 1.062, 0.829], [7.73, 1.923, 3.534], [5.201, 6.251, 0.391], [9.889, 4.065, 8.051], [1.589, 2.379, 9.269], [7.141, 0.613, 5.964], [10.943, 8.792, 0.519], [9.888, 1.521, 1.479], [4.86, 2.133, 6.53], [7.019, 1.023, 0.639], [3.306, 9.377, 2.648], [0.615, 7.625, 3.704], [4.955, 3.415, 10.435], [1.049, 4.752, 4.187], [6.175, 5.81, 8.789], [3.55, 4.748, 5.041], [4.278, 7.064, 2.997], [2.872, 3.688, 2.375], [1.27, 6.137, 1.778], [3.984, 9.476, 8.331], [2.031, 0.478, 7.418], [0.92, 5.742, 7.177], [3.946, 4.347, 7.739], [8.303, 9.369, 0.142], [4.474, 10.4, 5.723], [7.35, 4.008, 1.265]], "Sn": [[10.587, 5.796, 2.995], [6.332, 2.072, 10.069], [4.458, 5.207, 9.7], [10.875, 9.343, 4.352], [7.437, 3.843, 3.275], [6.859, 10.149, 1.509], [9.164, 3.227, 0.637], [0.607, 0.611, 9.015], [2.809, 9.627, 6.653], [4.598, 8.0, 1.211], [9.724, 7.475, 10.645], [9.944, 10.466, 1.07], [8.046, 4.981, 8.549], [2.414, 3.13, 4.316], [5.414, 4.12, 6.265]]}}, "structure_relaxed_by_dft": {"cubic_cell_side_angstrom": 10.931, "positions_angstrom": {"In": [[3.617, 10.684, 10.297], [5.616, 10.923, 7.461], [5.597, 1.308, 4.545], [0.55, 1.096, 5.885], [10.713, 4.42, 6.006], [4.795, 8.75, 4.245], [0.649, 4.619, 9.21], [7.885, 10.052, 4.693], [2.879, 5.625, 3.046], [2.896, 6.027, 6.624], [8.325, 10.101, 9.08], [10.356, 7.499, 7.247], [2.426, 0.334, 2.804], [1.52, 8.262, 1.852], [7.749, 6.682, 5.234], [2.25, 3.072, 0.477], [9.795, 1.864, 3.521], [1.989, 8.01, 9.327], [3.172, 2.324, 7.788], [8.456, 1.96, 7.046], [7.229, 6.211, 1.267], [5.524, 7.588, 7.643]], "O": [[7.197, 3.664, 7.171], [8.439, 5.96, 10.289], [6.73, 9.211, 8.027], [10.167, 0.71, 7.534], [1.573, 10.19, 5.081], [3.614, 1.545, 3.986], [8.626, 10.049, 2.616], [6.493, 8.14, 1.923], [5.172, 9.739, 0.337], [9.785, 2.636, 5.532], [0.361, 6.664, 9.636], [0.053, 3.775, 0.126], [4.652, 1.147, 9.101], [3.645, 7.855, 5.898], [9.572, 5.709, 4.761], [5.838, 6.066, 6.12], [5.825, 3.455, 4.403], [6.0, 10.486, 3.357], [8.575, 6.392, 7.21], [1.67, 2.917, 6.235], [9.456, 8.508, 5.525], [2.556, 4.749, 10.203], [7.172, 5.773, 3.385], [7.297, 0.958, 8.608], [9.937, 0.33, 10.133], [0.987, 1.753, 3.773], [8.041, 3.214, 9.826], [0.528, 10.209, 2.517], [9.556, 3.936, 2.642], [9.848, 0.098, 4.759], [2.873, 8.085, 0.255], [9.626, 8.542, 8.884], [1.285, 8.495, 7.392], [9.339, 6.732, 1.645], [3.64, 6.805, 8.561], [1.683, 10.113, 9.844], [6.668, 8.438, 5.136], [2.717, 1.071, 0.84], [7.699, 1.904, 3.505], [5.209, 6.254, 0.377], [9.876, 4.048, 8.039], [1.588, 2.376, 9.272], [7.133, 0.61, 5.956], [10.929, 8.776, 0.519], [9.84, 1.512, 1.474], [4.848, 2.124, 6.516], [6.971, 1.019, 0.651], [3.306, 9.355, 2.644], [0.6, 7.616, 3.697], [4.952, 3.429, 10.447], [1.05, 4.746, 4.183], [6.18, 5.807, 8.777], [3.551, 4.729, 5.045], [4.286, 7.037, 2.994], [2.896, 3.684, 2.374], [1.272, 6.12, 1.773], [3.985, 9.485, 8.31], [2.029, 0.481, 7.406], [0.922, 5.742, 7.166], [3.946, 4.34, 7.741], [8.282, 9.36, 0.143], [4.468, 10.389, 5.702], [7.329, 4.003, 1.257]], "Sn": [[10.574, 5.787, 2.992], [6.318, 2.076, 10.067], [4.46, 5.214, 9.684], [10.852, 9.338, 4.334], [7.412, 3.832, 3.257], [6.851, 10.128, 1.513], [9.158, 3.233, 0.632], [0.612, 0.608, 9.001], [2.807, 9.616, 6.634], [4.597, 7.983, 1.216], [9.713, 7.46, 10.628], [9.929, 10.447, 1.069], [8.036, 4.969, 8.536], [2.411, 3.121, 4.31], [5.397, 4.116, 6.246]]}}, "run_times": ["r²SCAN response to a field in our DFT code, 4 runs (100 to 103 atoms): 28 to 44 s each on one H100."]}